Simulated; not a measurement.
{"material": "amorphous In₃₁Sn₃₁Si₂₈Mg₁₀ oxide", "family": "amorphous oxide semiconductors", "design": {"base": "In", "second": "Si", "second_percent": 28, "third": "Mg", "third_percent": 10, "fourth": "Sn", "fourth_percent": 31}, "nominal_atomic_percent": {"In": 11.29, "Mg": 3.64, "O": 63.57, "Si": 10.2, "Sn": 11.29}, "method": "The learned potential PET-MAD-S 1.6 cooled 6 melts of about 100 atoms (starting temperature 3700 to 4100 K) at 82 to 90 K/ps, with its pressure corrected to DFT's, to 45% of their starting temperature, and then to 300 K in a few ps. r²SCAN+rVV10 then relaxed each glass's atoms and volume at 0 K. Springs kept the hot anions from pairing. So fast a quench leaves more disorder than a real glass has, and the composition may really crystallise or unmix. VASP then calculated the cells in r²SCAN+rVV10 at one k-point, without spin. A cell counts as relaxed if no force is over 0.15 eV/Å. A learned potential proposes how the ions follow a strain or a field, and directions in which it slides are pinned. That can leave one cell's modulus a fifth too high. The moduli are Voigt's averages, an upper bound. Neighbours are counted within 1.32 times the cation's usual distance to its three nearest anions, and their means are over the cations. The mean bond length averages each kind of bond's median. The formation energy is from the elements' crystals and molecules, whose runs had their own cutoff and k-meshes, with no correction. The electrons' responses are plain r²SCAN's. The spectrum is of independent electrons on a finer mesh, with the empty bands raised by HSE06's shift. Tauc's line is fitted where α is 30,000 to 200,000 per cm, and no gap is given where it ends well below the cells' lowest transitions. The index is at 633 nm, from ε∞ in a finite field, with that spectrum's dispersion.", "check_against_measurements": {"summary": "Against measurements on dense films and bulk glasses of oxides and oxynitrides, this method's mean error, and its root-mean-square error in a change, were: density 1% low and 5% (45 cases); Young's modulus 18% low and 21% (29 cases); index 1% high and 3% (34 cases); dielectric constant κ 3% low and 37% (76 cases); Tauc gap 13% low and 23% (31 cases, and 1 with no value). Over amorphous materials of all sorts, they were 1% high and 2% for 50 bond lengths, and 1% high and 13% for 53 coordination numbers. No formation energy or thermal conductivity was compared.", "properties": {"density": {"bar": "met", "least_change_taken_as_resolved": "12%"}, "Young's modulus": {"bar": "missed, with an error in a change of 21% (23% among films), against a bar of 11% and 64% for predicting no change", "least_change_taken_as_resolved": "26%"}, "refractive index": {"bar": "missed, with an error in a change of 4.1% among films, against a bar of 3.5% and 19% for predicting no change", "least_change_taken_as_resolved": "7%"}, "dielectric constant κ": {"bar": "missed, with an error in a change of 37% (45% among films), against a bar of 15% and 90% for predicting no change", "least_change_taken_as_resolved": "57%"}, "mean bond length": {"bar": "missed, with an error in a change of 2.7% among films, against a bar of 2% and 22% for predicting no change", "least_change_taken_as_resolved": "4%"}, "mean coordination number": {"bar": "missed, with an error in a change of 13% (15% among films), against a bar of 10% and 69% for predicting no change", "least_change_taken_as_resolved": "17%"}}}, "density_g_per_cm3": {"mean": 5.23, "standard_error": 0.043, "cells": 6}, "youngs_modulus_gpa": {"mean": 95.293, "standard_error": 3.502, "cells": 6}, "refractive_index": {"mean": 1.872, "standard_error": 0.011, "cells": 4}, "static_dielectric_constant": {"mean": 12.177, "standard_error": 0.394, "cells": 4}, "tauc_gap_ev": {"mean": 3.136, "standard_error": 0.038, "cells": 4}, "mean_coordination": {"mean": 5.164, "standard_error": 0.042, "cells": 6}, "mean_bond_length_angstrom": {"mean": 1.997, "standard_error": 0.006, "cells": 6}, "formation_energy_ev_per_atom": {"mean": -2.195, "standard_error": 0.009, "cells": 6}, "reuss_lower_bound_on_youngs_modulus_gpa": 79.714, "neighbours": {"In": {"O": {"number": 5.662, "median_distance_angstrom": 2.156}}, "Mg": {"O": {"number": 5.0, "median_distance_angstrom": 2.059}}, "O": {"In": {"number": 1.008, "median_distance_angstrom": 2.156}, "Mg": {"number": 0.288, "median_distance_angstrom": 2.059}, "Si": {"number": 0.644, "median_distance_angstrom": 1.633}, "Sn": {"number": 1.021, "median_distance_angstrom": 2.052}}, "Si": {"O": {"number": 4.033, "median_distance_angstrom": 1.633}}, "Sn": {"O": {"number": 5.735, "median_distance_angstrom": 2.052}}}, "spectrum": {"note": "Near and below the gap it includes the defect states that so fast a quench leaves.", "photon_energy_ev": [2.1, 2.6, 3.1, 3.6, 4.1, 4.6, 5.1, 5.6, 6.1], "epsilon_2": [0.0, 0.0, 0.013, 0.118, 0.315, 0.643, 0.95, 1.161, 1.393]}, "notes_on_the_results": {"remarks": ["HSE06's highest filled and lowest empty levels at Γ, which may be a defect's, lie 2.90, 3.09, 2.74, 3.22 eV apart in the cells. It puts the six levels on each side of the gap 1.14 eV further apart, on average, than r²SCAN does.", "Tauc's line is fitted to the cells' mean r²SCAN spectrum of independent electrons, raised by that much, where α is 30,000 to 200,000 cm⁻¹. α first reaches 10,000 cm⁻¹ at 3.60 eV and 100,000 cm⁻¹ at 4.95 eV.", "The cells' own indices are 1.856, 1.856, 1.901, 1.873, and those cells' mean density is 5.220 g/cm³."]}, "run_times": ["melt and quench on the learned potential PET-MAD-S 1.6 (with VASP's single points, to correct its pressure), 6 runs (96 to 104 atoms): 3,908 to 8,486 s each on 16 vCPUs (AMD EPYC).", "r²SCAN+rVV10 relaxation in VASP, 6 runs (96 to 104 atoms): 456 to 3,517 s each on 16 vCPUs (AMD EPYC, Intel Xeon).", "r²SCAN response to a field in VASP, 4 runs (96 to 104 atoms): 1,126 to 2,889 s each on 16 vCPUs (AMD EPYC, Intel Xeon).", "r²SCAN+rVV10 force constants in VASP, 4 runs (96 to 104 atoms): 705 to 1,386 s each on 16 vCPUs (AMD EPYC).", "r²SCAN+rVV10 elastic constants in VASP, 6 runs (96 to 104 atoms): 1,229 to 2,309 s each on 16 vCPUs (AMD EPYC).", "HSE06 levels in VASP, 4 runs (96 to 104 atoms): 170 to 356 s each on 16 vCPUs (AMD EPYC, Intel Xeon).", "r²SCAN optical spectrum in VASP, 4 runs (96 to 104 atoms): 811 to 1,772 s each on 16 vCPUs (AMD EPYC, Intel Xeon)."]}